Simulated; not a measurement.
{"formula": "AgMnScCl6", "space_group": "P-31c", "property": "magnetic ordering temperature, exchange couplings and magnons", "method": {"name": "r²SCAN+U (U = 1.7 eV on Mn) fit to collinear orders' energies, with a classical Monte Carlo", "program": "The DFT code and UppASD 6.0.2", "known_error": "On oxides and fluorides with a U it was mostly too low, and came within a quarter of the measured ordering temperature for 7 of 9 in our first test but only 1 of 11 in a second, where it gave 0.1 to 2 times the measured one, and it was far too high for a ferromagnetic iodide."}, "notes": ["These values belong to the calculated collinear order, which may well not be the real one, and another order would have others.", "The couplings are from the energies of collinear orders, with the relaxed crystal held. 9 runs were made, in cells of up to 36 atoms. The k-meshes have 12 to 32 points.", "The model leaves out anisotropy, which can hold a collinear order against a small gain.", "The Curie–Weiss temperature is much rougher than an ordering temperature, and can have the wrong sign where couplings compete.", "A coupling's neighbours are the number of such pairs that an atom of its first site has, on average.", "With the same couplings, quantum spins S would have mean-field and Curie–Weiss temperatures (S + 1)/S times as large as these classical ones.", "With a U the couplings and magnons may still be too strong. Classical spins order too low, which can hide that in the temperature.", "The remaining notes are on the crystal's structure and ground state.", "In our tests on five chlorides and bromides, the gap in r²SCAN with a U was up to 1.5 eV too narrow.", "r²SCAN+U can choose the wrong magnetic order, or give one to a crystal that really has none."], "caution": "Some of these results are doubtful; see the notes after them.", "structure": {"cell": {"a": 6.434, "c": 11.98}, "sites": [["Ag", "2b", 0, 0, 0], ["Mn", "2c", "1/3", "2/3", 0.25], ["Sc", "2d", "2/3", "1/3", 0.25], ["Cl", "12i", 0.0055, 0.3567, 0.6316]], "relaxed_in": "r²SCAN+U (U = 1.7 eV on Mn)", "starting_structure": "a calculated one from the Alexandria database"}, "values": {"neel_temperature_K": null, "mean_field_temperature_K": null, "curie_weiss_temperature_K": -3.5, "model_keeps_the_order": false, "magnon_bandwidth_meV": null, "mean_spins_with_what_they_induce_μB": {"Mn": 5.0}, "chief_couplings": [{"pair": "Mn–Mn", "distance_Å": 6.43, "neighbours": 6, "spins": "parallel", "J_meV": -0.06}, {"pair": "Mn–Mn", "distance_Å": 7.05, "neighbours": 6, "spins": "opposed", "J_meV": -0.09}]}, "ground_state": {"method": "r²SCAN+U", "program": "dft", "energy_above_hull_meV_per_atom": 3, "magnetic_order": "antiferromagnetic"}, "notes_on_the_results": {"notes": ["They are fitted to E = −Σ J e·e over pairs of unit vectors, so a positive J favours parallel spins. There are 2 couplings, out to 7.0 Å, which take in those of longer bonds. The fit misses the energies by 0.01 meV per spin, where those energies span 0.62 meV per spin. One of the orders lies 0.10 meV per spin below the calculated order.", "All of one atom's couplings add up to: Mn +0.14 meV. In such a sum each counts as positive where it favours this order. In the model, parallel spins lie 0.52 meV per spin above this order, with the structure held.", "Cooled in UppASD, the model ends in a spiral or canted state, 0.08 meV per spin below this order. That gain is 54.2% of the cooled state's energy. In that state the Mn–Mn pairs at 6.43 Å that are parallel in this order have a mean cosine of −0.16, and the Mn–Mn pairs at 7.05 Å that are opposed in this order have a mean cosine of −0.47.", "In a classical Monte Carlo (UppASD) the cooled state orders at 0.37 K, against 1.2 K in mean field. Since that state isn't the collinear order that was calculated, neither of its temperatures is given as a value. Many other orders have almost the same energy, and the order in which the simulated sample began may only be frozen in, so the Monte Carlo's figure is an upper bound."]}, "run_times": {"this_property": ["r²SCAN+U single point, 2 runs (18 atoms, 32 k-points, spin-polarised): 35 to 39 s each on 4 vCPUs (Intel Xeon).", "r²SCAN+U single point, 7 runs (36 atoms, spin-polarised): from 10 s to 28 s (both of those: 12 k-points) on 16 vCPUs, summing to 2.4 min.", "UppASD, classical Heisenberg Monte Carlo temperature scan with the model's ground state (2 spins and 12 couplings per cell, supercells of some thousands of spins): 47 s on 16 vCPUs (AMD EPYC).", "Together these used 56 vCPU-minutes."]}}